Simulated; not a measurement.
{"formula": "MgH2", "space_group": "Pbca", "property": "band gap under pressure", "method": {"name": "r²SCAN, from cells of slightly less and more volume with the shape and atoms relaxed, at 0 K", "program": "dft", "known_error": "In our tests of r²SCAN on nine mostly stiff crystals without moments, the gap's dE/d ln V was on average 1.0 eV from the measured one and its dE/dP 7 meV per GPa, though a soft crystal's error per GPa can be many times that."}, "notes": ["The remaining notes are on the crystal's structure and ground state.", "The gap in r²SCAN is typically 20 to 30% too narrow, by our tests."], "caution": "The crystal's structure or ground state is in some doubt; see the notes after the results.", "structure": {"cell": {"a": 4.743, "b": 9.294, "c": 4.87}, "sites": [["Mg", "8c", 0.2259, 0.117, 0.0305], ["H", "8c", 0.0129, 0.5255, 0.7578], ["H", "8c", 0.1605, 0.7041, 0.3782]], "relaxed_in": "r²SCAN", "starting_structure": "a calculated one from the Materials Project"}, "values": {"gap_slope_with_pressure_meV_per_GPa": 38.8, "gap_slope_with_log_volume_eV": -2.09, "least_direct_gap_slope_with_log_volume_eV": -2.09, "hydrostatic_bulk_modulus_GPa": 53.9}, "measured": ["Measured: bulk modulus 49.8 GPa (AuSn2 type)."], "ground_state": {"method": "r²SCAN", "program": "dft", "energy_above_hull_meV_per_atom": 47, "band_gap_eV": 2.58, "magnetic_order": "none"}, "notes_on_the_results": {"notes": ["With 2% less and more volume (steps of 0.02 in ln V), and the shape and atoms relaxed, the pressure changes by +1.12 and −1.04 GPa, which is a bulk modulus of 53.9 GPa. Each 1% of volume changes a by 0.41%, b by 0.35% and c by 0.24%.", "The r²SCAN gap changes by +45 meV when squeezed and by −38 meV when stretched, so dE/d ln V is −2.09 eV and dE/dP is 38.8 meV per GPa.", "The gap stays direct, so the least direct gap has nearly the same slope.", "The remaining notes are on the crystal's structure and ground state.", "The crystal lies 47 meV per atom above another structure of this formula, a measured one (COD 4124639) in space group P4_2/mnm."]}, "run_times": {"this_property": ["r²SCAN relaxation in a fixed cell, 6 runs (24 atoms, 180 k-points): from 4 s (1 step) to 12 s (3 steps) on 16 vCPUs, summing to 38 s.", "r²SCAN single point with band energies, 3 runs (24 atoms, 48 k-points): from 3 s (bands at 54 k-points) to 7 s (bands at 60 k-points) on 16 vCPUs, summing to 13 s.", "Together these used 14 vCPU-minutes."]}}